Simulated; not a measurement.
{"formula": "Mn3Sb4(N2H4)2(OH)2S8", "space_group": "P-1", "property": "band gap", "method": {"name": "HSE06, without phonons or spin–orbit coupling, but for the values that name the coupling", "program": "dft", "known_error": "In our tests on eight chalcogenides of divalent manganese, HSE06 missed the measured gap by 0.3 eV on average, and was about 1 eV too narrow in the one oxide."}, "notes": ["Whether the gap is direct is judged in the zone of the magnetic cell, which is twice as large as the crystal's primitive cell and folds its bands.", "That is with the moments along c, and is only an estimate, since a magnet's band edges may be other states in the two methods.", "The remaining notes are on the crystal's structure and ground state.", "r²SCAN+rVV10 can choose the wrong magnetic order, or give one to a crystal that really has none."], "values": {"band_gap_eV": 2.12, "gap_type": "indirect", "least_direct_gap_eV": 2.15, "band_gap_with_spin_orbit_eV": 2.11}, "structure": {"cell": {"a": 6.058, "b": 6.287, "c": 12.287, "alpha": 80.98, "beta": 90.21, "gamma": 82.8}, "sites": [["Mn", "1a", 0, 0, 0], ["Mn", "2i", 0.0584, 0.4711, 0.1297], ["Sb", "2i", 0.1604, 0.2267, 0.4603], ["Sb", "2i", 0.3616, 0.7349, 0.3012], ["O", "2i", 0.1343, 0.2992, 0.9957], ["N", "2i", 0.1995, 0.9309, 0.8525], ["N", "2i", 0.2423, 0.7044, 0.8408], ["H", "2i", 0.1139, 0.0085, 0.7827], ["H", "2i", 0.3142, 0.6947, 0.7661], ["H", "2i", 0.2916, 0.2787, 0.9777], ["H", "2i", 0.3476, 0.9939, 0.8523], ["H", "2i", 0.3606, 0.6325, 0.899], ["S", "2i", 0.0094, 0.3798, 0.6865], ["S", "2i", 0.2325, 0.8236, 0.5526], ["S", "2i", 0.2702, 0.1354, 0.2717], ["S", "2i", 0.3565, 0.7327, 0.1016]], "relaxed_in": "r²SCAN+rVV10", "starting_structure": "a calculated one from the Materials Cloud three-dimensional crystals database, as copied in the data set Massive Atomic Diversity"}, "ground_state": {"method": "r²SCAN+rVV10", "program": "dft", "energy_above_hull_meV_per_atom": 72, "band_gap_eV": 1.14, "band_gap_with_spin_orbit_eV": 1.12, "magnetic_order": "antiferromagnetic"}, "notes_on_the_results": {"notes": ["The gap with spin–orbit coupling is HSE06's, less the 0.01 eV that the coupling takes from the gap in r²SCAN+rVV10 on this structure."]}, "run_times": {"this_property": ["HSE06 single point with band energies (62 atoms, 8 k-points, bands at 5 k-points, spin-polarised): 2.2 min on 32 vCPUs (AMD EPYC)."]}}